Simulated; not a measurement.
{"formula": "La4FeSb2S10", "space_group": "Pbcm", "property": "relaxed structure and ground state", "method": {"name": "HSEsol", "program": "dft", "in_general": "The crystal is relaxed with density functional theory in a plane-wave PAW code, using HSEsol, a hybrid of PBEsol with a quarter of exact exchange at short range, with spin. DFT starts from a learned potential's guess (PET-MAD or PET-OMat) where that lies near the starting structure, and from the starting structure too where the guess goes far. A few collinear magnetic orders are tried wherever a moment survives, and the relaxation keeps the starting symmetry unless such an order lowers it. All this is at 0 K, for perfectly ordered crystals, without zero-point energy, spin–orbit coupling, a Hubbard U or long-range dispersion forces. Here r²SCAN relaxes each crystal first and searches its magnetic orders. HSEsol then relaxes it again on a coarser k-mesh, and its energy is corrected to the usual mesh by the change that r²SCAN shows between the two. In HSE06, where we tested it, that leaves an error of about 2 meV per atom in an insulator, and up to 20 in a metal. Where both functionals give a crystal no moments and a gap of over 0.15 eV, and r²SCAN shows that the coarser mesh displaces its structure, that is corrected in the same way.", "caveats": ["HSEsol keeps HSE06's screening length, which HSE06's authors chose partly by its agreement with 13 solids' measured band gaps, and this crystal may have been among them."]}, "values": {"volume_Å3_per_atom": 21.85, "density_g_per_cm3": 5.25, "formation_energy_eV_per_atom": -1.655, "band_gap_eV": 1.92, "least_direct_gap_eV": 1.92, "magnetic_order": "antiferromagnetic", "net_spin_moment_μB_per_formula_unit": 0.0, "largest_atomic_spin_moment_μB": 3.31}, "structure": {"cell": {"a": 14.889, "b": 7.539, "c": 13.238}, "sites": [["La", "4c", 0.1235, 0.25, 0], ["La", "4c", 0.6262, 0.25, 0], ["La", "4d", 0.1896, 0.6213, 0.25], ["La", "4d", 0.4364, 0.376, 0.25], ["Fe", "4c", 0.3767, 0.25, 0], ["Sb", "4d", 0.0368, 0.9545, 0.25], ["Sb", "4d", 0.2851, 0.0492, 0.25], ["S", "4d", 0.1254, 0.2384, 0.25], ["S", "4d", 0.3736, 0.7607, 0.25], ["S", "8e", 0.0434, 0.5768, 0.1047], ["S", "8e", 0.2084, 0.5843, 0.6051], ["S", "8e", 0.2897, 0.0754, 0.6022], ["S", "8e", 0.4648, 0.084, 0.1052]], "relaxed_in": "HSEsol", "starting_structure": "a measured one from the Crystallography Open Database", "before_relaxation": {"space_group": "Pbcm", "cell": {"a": 15.066, "b": 7.59, "c": 13.341}, "sites": [["La", "4c", 0.1226, 0.25, 0], ["La", "4c", 0.627, 0.25, 0], ["La", "4d", 0.1897, 0.6206, 0.25], ["La", "4d", 0.4372, 0.377, 0.25], ["Fe", "4c", 0.3756, 0.25, 0], ["Sb", "4d", 0.0354, 0.9549, 0.25], ["Sb", "4d", 0.2842, 0.0488, 0.25], ["S", "4d", 0.125, 0.2397, 0.25], ["S", "4d", 0.3734, 0.7597, 0.25], ["S", "8e", 0.0436, 0.5775, 0.1047], ["S", "8e", 0.2082, 0.5843, 0.6052], ["S", "8e", 0.2897, 0.0763, 0.6024], ["S", "8e", 0.4647, 0.0863, 0.1049]]}}, "measured": ["Measured at an unlisted temperature: a = 15.066 Å, b = 7.590 Å and c = 13.341 Å (Zhao et al., Inorganic Chemistry, 2009; COD 4303798). The relaxed volume is 2.6% smaller. In the measured cell, the relaxed fractional coordinates put every atom within 0.03 Å of its measured place."], "notes_on_the_results": {"notes": ["Relaxed La₄FeSb₂S₁₀: space group Pbcm, 68 atoms in the primitive cell, 21.85 Å³ per atom, 5.25 g/cm³", "Neighbours: La1 and La2 have 10 S at 3.05 to 3.31 Å. La3 and La4 have 8 S at 2.87 to 3.05 Å and 1 Sb at 3.34 to 3.39 Å. Fe has 4 S at 2.29 Å [FeS₄ tetrahedron]. Sb1 has 6 S (3 at 2.45 to 2.51 and 3 at 2.91 to 3.21 Å) and 1 La at 3.39 Å [2 more S at 3.44 Å]. Sb2 has 6 S (4 at 2.45 to 2.77 and 2 at 3.30 Å) and 1 La at 3.34 Å [2 more S at 3.44 Å]. S1 has 3 Sb (1 at 2.51, 1 at 2.77 and 1 at 2.91 Å) and 3 La (1 at 3.04 and 2 at 3.31 Å). S2 has 1 Sb at 2.54 Å and 5 La at 2.93 to 3.31 Å. S3 has 1 Sb at 2.45 Å and 3 La (1 at 2.92, 1 at 3.07 and 1 at 3.13 Å). S4 has 2 Sb at 2.45 and 3.21 Å and 3 La (1 at 2.95, 1 at 3.09 and 1 at 3.14 Å). S5 has 1 Fe at 2.29 Å and 4 La at 2.87 to 3.11 Å. S6 has 1 Fe at 2.29 Å, 4 La at 2.88 to 3.18 Å and 1 Sb at 3.30 Å. The shortest La–Fe distance is 3.56 Å, Sb–Sb 3.77 Å and Fe–Sb 3.89 Å.", "Formation energy: −1.655 eV per atom, from double hcp La (space group P6_3/mmc), ferromagnetic bcc Fe (space group Im-3m), rhombohedral Sb (space group R-3m) and orthorhombic S₈ (space group Fddd).", "Magnetism: antiferromagnetic, with no net moment. Spins are opposed in all of the Fe–Fe pairs at 5.26 Å and in none at 6.62 Å. The spins form alternating (010) layers, 3.8 Å apart. The moments within atomic spheres, whose radii are about 0.4 of each atom's shortest bond and so grow with it, are Fe ±3.31, S5 ±0.04, S6 ±0.04 μB. r²SCAN searched the magnetic orders from six collinear starts, and its best with opposed spins was then relaxed in HSEsol, as were parallel spins. In HSEsol it lies 8.7 meV per Fe below them. In r²SCAN itself, the best order with opposed spins lies 8.5 meV per Fe below parallel spins.", "r²SCAN had relaxed the crystal to 22.78 Å³ per atom.", "Band gap (HSEsol): 1.92 eV, direct, at Γ. On this structure r²SCAN's gap is 0.36 eV, and direct."]}, "run_times": {"this_calculation": ["The learned potential PET-OMat, first guess at the structure, which DFT may not use (68 atoms): 11 s on 4 vCPUs (AMD EPYC).", "r²SCAN single point, 13 runs (68 atoms): from 24 s (8 k-points, light settings) to 7.5 min (45 k-points, spin-polarised) on 16 vCPUs (AMD EPYC), summing to 29 min.", "r²SCAN single point, 2 runs (68 atoms, 2 k-points, spin-polarised): 54 s each on 4 vCPUs (AMD EPYC).", "r²SCAN relaxation (68 atoms, 45 k-points, spin-polarised, 9 steps): 7.6 min on 16 vCPUs (Intel Xeon).", "HSEsol single point, 5 runs (68 atoms, spin-polarised): from 20 min (2 k-points) to 3.3 h (4 k-points) on 32 vCPUs, summing to 5.8 h.", "PBEsol+U single point, 4 runs (68 atoms, 2 k-points, spin-polarised): 43 to 56 s each on 4 vCPUs (AMD EPYC), summing to 3.4 min.", "PBEsol+U search for the lowest filling of the orbitals, 2 runs (68 atoms, 2 k-points, spin-polarised, light settings): 2.6 to 13 min each on 16 vCPUs (AMD EPYC).", "HSEsol relaxation, 3 runs (68 atoms, 2 k-points, spin-polarised, 8 steps): 65 min to 6.4 h each on 32 vCPUs, summing to 10 h.", "r²SCAN single point with band energies, 2 runs (68 atoms, 45 k-points, spin-polarised): 4.9 min (bands at 4 k-points) and 8.2 min (bands at 54 k-points) on 16 vCPUs (AMD EPYC).", "Together these used 525 vCPU-hours."]}}